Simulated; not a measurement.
{"material": "amorphous SiO₂/largely crystalline HfO₂ with an oxide layer of 50% Sc and 50% Y", "family": "dipole layers between amorphous silica and largely crystalline hafnia", "design": {"dopant": "Y", "codopant": "Sc", "share": 50}, "added_cations_1e14_per_cm2": {"Sc": 3.63, "Y": 3.63}, "method": "Learned potentials made this structure. NEP89 quenched the two films, and PET-MAD relaxed them, and then, with every mass set to 25 u, melted the middle of the stack at 5000 K, held it at 3200 K for 4.5 ps, cooled it to 1400 K in 9 ps and then to 100 K, and relaxed it. r²SCAN at 500 eV (PAW, Γ point, dipole correction) then relaxed it for up to 12 steps, towards 0.12 eV/Å. Atoms tagged 0 stayed where the potentials put them, and those tagged 2 moved as one body. The undoped stacks' and crystalline oxides' values were calculated beforehand in the DFT code, with the same PAW files. A threshold shift is the vacuum step of a blank, which is the same stack with a layer of HfO₂, less this stack's.", "check_against_measurements": "This method missed its check: for six elements, differences between mean shifts were 0.32 V off, where 0.25 was allowed and predicting no change gives 0.44. That supports a large change's direction, and not its size. The other quantities are unchecked. Measured with Sc alone, in other stacks: −0.05 V for a whole film of its oxide, with fixed charge taken out (Adachi et al., ECS Transactions 11(4), 157, 2007). Measured with Y alone, in other stacks: −0.14 V for 0.1 nm of its oxide, and −0.22 V for 0.7 nm (Zheng et al., IEEE Transactions on Electron Devices, 2022).", "limits": "There is no silicon channel, gate metal or fixed charge, and the layer was put at the interface by hand. The potentials have no explicit long-range electrostatics. PET-MAD's energies favour large dipoles more than r²SCAN's do, so it probably exaggerates differences between layers. The slab's free faces can set its gap. The melt's height is fixed by an assumed volume for each oxide, which the added thickness mostly repeats.", "note": "This is one small glass. Its step scatters from glass to glass by 0.6 to 1.2 V, depending on the layer, so only the mean of many is a prediction. A state's shares are as the DFT code divides it among the atoms, and another division would give other shares.", "zero_of_the_shifts": "The blank only adds HfO₂ to HfO₂, which should shift nothing, yet its vacuum step lies 0.26 ± 0.05 V from that of the stack with no layer, for an unknown cause. So the zero of these shifts is unsure by about that much, and those from the blank were mostly more negative than the measured ones.", "threshold_shift_of_all_cells_V": {"mean": -0.287, "standard_error": 0.081, "cells": 128, "mean_from_the_stack_with_no_layer": -0.023}, "r2SCAN": {"vacuum_step_hafnia_less_silica_eV": -1.915, "slab_gap_eV": 3.573, "highest_filled_state_shares": {"Si": 0.02, "O": 0.95, "Hf": 0.0, "Sc": 0.02, "Y": 0.01}, "lowest_empty_state_shares": {"Si": 0.0, "O": 0.4, "Hf": 0.6, "Sc": 0.0, "Y": 0.0}, "threshold_shift_V": 0.05, "largest_force_left_eV_per_angstrom": 0.106, "dopants": {"Sc": {"effective_coordination_number": 4.65, "oxygen_bond_angstrom": 2.064, "share_of_its_oxygens_on_Si": 0.53, "share_of_its_oxygens_on_Hf": 0.47}, "Y": {"effective_coordination_number": 5.15, "oxygen_bond_angstrom": 2.245, "share_of_its_oxygens_on_Si": 0.41, "share_of_its_oxygens_on_Hf": 0.47}}, "Si_O_Si_bridges": 41, "oxygens_on_one_Si": 14, "O_O_bonds": 0}, "structure_from_the_learned_potentials": {"cell_angstrom": [10.5, 10.5, 29.0], "elements": "Si O O O O Si O Si O O O O O O O O Si O O O O Si Si O Si Si Si Si O O O O O O O O O Si O O O Si Si O O O Si O Si Si Si Si O O Si O O O O O O O Si Si O O Si Si O Si O O O O O O O Hf O O O O O O Hf Hf Hf Hf Hf Hf Hf O O Hf Hf Hf Hf Hf Hf Hf Hf Hf Hf O O O O O Hf O O O Hf O O Hf O O O O O O O O O O O O O Hf O O Hf O O O O O Hf O O O O O O O O O O Sc O Sc O Y O Y O Y O O Sc Sc O Y", "tags": "00000110011001011111111110001000100000011011111001110100100101001111111022111212111212111222212111111221221221112122111222122212221122221112211211111111111111111111", "positions_angstrom": [[9.438, 1.567, 7.353], [3.667, 6.087, 7.512], [10.252, 8.343, 5.732], [7.912, 2.169, 7.506], [0.241, 3.894, 8.634], [0.36, 6.726, 11.557], [8.637, 0.315, 15.309], [0.986, 3.529, 7.261], [6.335, 0.138, 7.267], [9.14, 4.063, 10.627], [5.788, 9.482, 10.527], [3.45, 8.221, 9.036], [4.907, 9.695, 5.376], [1.241, 1.98, 10.992], [9.073, 8.654, 8.232], [2.528, 2.515, 13.317], [2.391, 9.455, 14.533], [6.648, 9.542, 14.351], [0.834, 5.529, 10.552], [4.462, 1.261, 11.158], [3.934, 6.047, 13.82], [6.142, 7.878, 10.706], [8.248, 9.395, 14.668], [1.481, 7.09, 12.567], [10.125, 4.934, 9.64], [6.342, 1.71, 7.622], [2.511, 9.424, 8.446], [1.383, 8.343, 5.936], [1.415, 9.611, 13.207], [2.467, 2.821, 7.383], [5.47, 8.047, 7.316], [5.261, 2.635, 6.806], [9.204, 9.364, 13.3], [9.355, 0.16, 6.572], [1.267, 4.969, 6.586], [10.402, 2.577, 6.497], [9.43, 6.233, 8.972], [3.481, 10.419, 5.787], [10.253, 1.352, 8.747], [1.785, 10.342, 9.531], [5.439, 6.852, 9.604], [2.72, 5.62, 6.266], [5.261, 9.435, 15.303], [9.461, 6.016, 12.271], [6.081, 1.538, 9.234], [5.292, 4.566, 12.149], [1.104, 2.36, 12.582], [7.583, 8.795, 5.987], [6.082, 9.27, 6.452], [5.87, 0.667, 10.644], [5.361, 5.88, 13.09], [9.093, 7.71, 9.541], [2.229, 6.995, 5.502], [10.232, 10.469, 11.137], [9.071, 9.065, 6.643], [2.196, 9.582, 5.217], [0.079, 1.254, 13.359], [1.453, 8.596, 7.542], [3.56, 4.339, 5.599], [7.731, 7.792, 10.371], [3.37, 10.364, 7.428], [10.293, 7.941, 10.631], [4.518, 7.212, 8.325], [3.714, 2.834, 6.286], [8.598, 8.018, 15.483], [0.329, 3.759, 12.685], [10.481, 10.194, 12.711], [9.378, 4.338, 12.209], [7.037, 1.067, 11.724], [0.598, 0.809, 10.036], [5.86, 7.204, 12.173], [3.457, 1.497, 5.356], [0.232, 9.961, 21.756], [3.736, 2.187, 21.965], [0.321, 8.807, 17.796], [2.141, 5.697, 16.286], [8.512, 5.478, 16.224], [7.235, 0.715, 23.345], [5.575, 3.512, 20.055], [7.231, 9.96, 21.758], [4.593, 5.65, 17.662], [5.448, 6.11, 19.972], [1.977, 3.674, 20.175], [5.483, 7.122, 23.776], [7.221, 5.076, 19.721], [3.734, 0.713, 23.344], [8.935, 2.599, 18.331], [7.119, 9.96, 19.584], [1.873, 7.282, 17.418], [1.983, 8.552, 22.241], [8.984, 3.305, 22.261], [8.982, 4.679, 23.73], [1.984, 1.865, 23.78], [8.747, 7.168, 17.475], [5.483, 8.552, 22.241], [0.343, 9.851, 19.492], [1.816, 2.427, 18.559], [5.665, 2.343, 18.318], [5.425, 7.499, 18.167], [3.862, 4.883, 19.505], [3.653, 9.768, 19.655], [7.232, 5.971, 23.355], [3.732, 5.972, 23.355], [5.478, 8.714, 20.053], [8.982, 7.12, 23.776], [5.482, 9.926, 23.708], [0.055, 5.781, 14.57], [1.981, 4.679, 23.73], [5.484, 3.303, 22.262], [3.709, 3.051, 18.379], [7.01, 6.227, 17.913], [2.193, 0.608, 19.294], [0.233, 5.971, 23.354], [5.151, 0.565, 19.184], [3.731, 4.711, 21.776], [0.234, 0.715, 23.344], [1.684, 2.56, 16.542], [1.945, 8.155, 15.421], [2.126, 0.279, 15.412], [0.232, 4.713, 21.774], [5.483, 4.68, 23.729], [7.234, 4.713, 21.775], [1.89, 8.73, 20.182], [0.233, 2.19, 21.965], [8.986, 9.924, 23.709], [1.982, 7.121, 23.774], [7.237, 3.762, 18.109], [3.733, 7.435, 21.959], [0.232, 7.434, 21.957], [8.983, 8.55, 22.241], [8.945, 6.227, 19.596], [8.893, 3.61, 20.155], [1.985, 3.304, 22.261], [8.984, 1.864, 23.783], [7.233, 7.434, 21.958], [7.235, 2.189, 21.966], [0.209, 3.778, 18.399], [8.307, 3.861, 13.294], [0.285, 5.265, 19.705], [5.486, 1.864, 23.783], [1.984, 9.926, 23.709], [2.14, 6.068, 19.236], [9.0, 9.255, 20.083], [3.728, 9.96, 21.756], [3.519, 8.38, 18.176], [7.527, 1.2, 18.656], [0.072, 6.281, 17.736], [5.038, 0.314, 16.13], [10.407, 1.102, 18.409], [2.075, 6.384, 14.307], [9.367, 2.681, 16.389], [8.606, 6.114, 14.345], [3.986, 9.337, 14.233], [0.116, 0.899, 16.075], [5.253, 2.212, 13.832], [0.236, 4.499, 16.222], [5.401, 8.119, 16.233], [7.313, 1.822, 13.644], [6.473, 5.725, 14.367], [7.317, 8.66, 18.12], [4.314, 2.853, 12.235], [6.249, 4.958, 16.369], [5.473, 3.097, 16.433], [3.755, 1.943, 15.383]]}, "structure_after_r2SCAN": {"cell_angstrom": [10.5, 10.5, 29.0], "elements": "Si O O O O Si O Si O O O O O O O O Si O O O O Si Si O Si Si Si Si O O O O O O O O O Si O O O Si Si O O O Si O Si Si Si Si O O Si O O O O O O O Si Si O O Si Si O Si O O O O O O O Hf O O O O O O Hf Hf Hf Hf Hf Hf Hf O O Hf Hf Hf Hf Hf Hf Hf Hf Hf Hf O O O O O Hf O O O Hf O O Hf O O O O O O O O O O O O O Hf O O Hf O O O O O Hf O O O O O O O O O O Sc O Sc O Y O Y O Y O O Sc Sc O Y", "tags": "00000110011001011111111110001000100000011011111001110100100101001111111022111212111212111222212111111221221221112122111222122212221122221112211211111111111111111111", "positions_angstrom": [[9.438, 1.567, 7.353], [3.667, 6.087, 7.512], [10.252, 8.343, 5.732], [7.912, 2.169, 7.506], [0.241, 3.894, 8.634], [0.434, 6.846, 11.457], [8.502, 0.736, 15.135], [0.986, 3.529, 7.261], [6.335, 0.138, 7.267], [9.173, 4.13, 10.649], [5.825, 9.602, 10.464], [3.45, 8.221, 9.036], [4.907, 9.695, 5.376], [1.208, 2.105, 10.932], [9.073, 8.654, 8.232], [2.5, 2.721, 13.184], [2.29, 9.861, 14.42], [6.512, 9.957, 14.195], [0.878, 5.593, 10.504], [4.436, 1.368, 11.125], [3.932, 6.241, 13.858], [6.144, 8.0, 10.648], [8.094, 9.806, 14.533], [1.583, 7.257, 12.418], [10.158, 4.959, 9.632], [6.342, 1.71, 7.622], [2.511, 9.424, 8.446], [1.383, 8.343, 5.936], [1.308, 9.836, 13.111], [2.467, 2.821, 7.383], [5.47, 8.047, 7.316], [5.261, 2.635, 6.806], [9.088, 9.636, 13.222], [9.355, 0.16, 6.572], [1.267, 4.969, 6.586], [10.402, 2.577, 6.497], [9.43, 6.233, 8.972], [3.481, 10.419, 5.787], [10.253, 1.352, 8.747], [1.807, 10.374, 9.536], [5.466, 6.906, 9.597], [2.72, 5.62, 6.266], [5.128, 9.857, 15.131], [9.496, 6.204, 12.164], [6.064, 1.614, 9.218], [5.207, 4.798, 12.052], [1.059, 2.56, 12.494], [7.583, 8.795, 5.987], [6.082, 9.27, 6.452], [5.855, 0.777, 10.634], [5.3, 6.093, 13.005], [9.094, 7.72, 9.526], [2.229, 6.995, 5.502], [10.171, 10.592, 11.065], [9.071, 9.065, 6.643], [2.196, 9.582, 5.217], [0.002, 1.49, 13.262], [1.453, 8.596, 7.542], [3.56, 4.339, 5.599], [7.741, 7.842, 10.373], [3.37, 10.364, 7.428], [10.339, 8.037, 10.531], [4.518, 7.212, 8.325], [3.714, 2.834, 6.286], [8.406, 8.458, 15.376], [0.318, 3.971, 12.716], [10.38, 10.428, 12.639], [9.37, 4.544, 12.202], [7.001, 1.246, 11.703], [0.625, 0.867, 10.006], [5.79, 7.429, 12.135], [3.457, 1.497, 5.356], [0.01, 10.678, 21.574], [3.515, 2.904, 21.782], [0.147, 9.42, 17.587], [1.977, 6.144, 16.235], [8.404, 5.968, 16.092], [7.014, 1.432, 23.163], [5.385, 4.167, 19.899], [7.009, 10.678, 21.576], [4.386, 6.205, 17.528], [5.25, 6.754, 19.794], [1.718, 4.307, 19.998], [5.261, 7.839, 23.594], [7.009, 5.69, 19.524], [3.513, 1.43, 23.162], [8.727, 3.189, 18.129], [6.909, 10.559, 19.389], [1.699, 7.797, 17.279], [1.762, 9.269, 22.059], [8.762, 4.022, 22.078], [8.76, 5.396, 23.548], [1.763, 2.582, 23.598], [8.561, 7.688, 17.329], [5.262, 9.269, 22.058], [0.131, 10.445, 19.292], [1.618, 3.021, 18.38], [5.454, 2.953, 18.194], [5.241, 8.077, 18.01], [3.65, 5.506, 19.331], [3.446, 10.368, 19.454], [7.011, 6.688, 23.173], [3.511, 6.689, 23.173], [5.27, 9.351, 19.882], [8.761, 7.838, 23.594], [5.26, 10.643, 23.526], [-0.018, 6.328, 14.449], [1.76, 5.396, 23.547], [5.263, 4.02, 22.079], [3.502, 3.649, 18.288], [6.802, 6.78, 17.705], [1.992, 1.195, 19.053], [0.011, 6.688, 23.172], [4.94, 1.168, 18.996], [3.51, 5.428, 21.594], [0.013, 1.432, 23.162], [1.513, 3.032, 16.372], [1.914, 8.557, 15.318], [1.972, 0.679, 15.282], [0.011, 5.43, 21.592], [5.261, 5.397, 23.547], [7.012, 5.43, 21.592], [1.684, 9.371, 20.006], [0.012, 2.907, 21.783], [8.765, 10.641, 23.527], [1.76, 7.838, 23.592], [7.026, 4.348, 17.914], [3.512, 8.152, 21.777], [0.011, 8.152, 21.775], [8.762, 9.267, 22.059], [8.724, 6.85, 19.407], [8.701, 4.271, 19.959], [1.764, 4.021, 22.079], [8.763, 2.581, 23.6], [7.011, 8.151, 21.776], [7.014, 2.906, 21.784], [0.002, 4.35, 18.191], [8.272, 4.13, 13.268], [0.066, 5.842, 19.507], [5.265, 2.581, 23.601], [1.763, 10.643, 23.527], [1.935, 6.687, 19.118], [8.788, 9.874, 19.912], [3.507, 10.677, 21.574], [3.344, 8.948, 18.007], [7.315, 1.811, 18.514], [-0.102, 6.853, 17.583], [4.904, 0.711, 15.982], [10.181, 1.694, 18.281], [2.082, 6.764, 14.25], [9.185, 3.144, 16.208], [8.531, 6.582, 14.2], [3.866, 9.774, 14.056], [-0.036, 1.349, 15.96], [5.168, 2.523, 13.717], [0.065, 4.98, 16.031], [5.241, 8.522, 16.031], [7.228, 2.16, 13.568], [6.459, 6.007, 14.227], [7.115, 9.226, 17.956], [4.262, 3.043, 12.072], [6.051, 5.468, 16.201], [5.226, 3.603, 16.301], [3.638, 2.334, 15.229]]}, "run_times": ["melt and quench of 2 cells with the learned potential PET-MAD, 64 runs (164 atoms): 2,066 to 5,312 s each on 4 vCPUs (AMD EPYC, Intel Xeon).", "r²SCAN relaxation, 128 runs (164 atoms): 88 to 698 s each on 16 vCPUs (AMD EPYC, Intel Xeon).", "HSE06 single point, 4 runs (164 atoms): 453 to 908 s each on 16 vCPUs (AMD EPYC, Intel Xeon)."]}